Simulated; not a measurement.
{"material": "amorphous SiO₂/largely crystalline HfO₂ with an oxide layer of 50% Na and 50% Nb", "family": "dipole layers between amorphous silica and largely crystalline hafnia", "design": {"dopant": "Na", "codopant": "Nb", "share": 50}, "added_cations_1e14_per_cm2": {"Na": 3.63, "Nb": 3.63}, "method": "Learned potentials made this structure. NEP89 quenched the two films, and PET-MAD relaxed them, and then, with every mass set to 25 u, melted the middle of the stack at 5000 K, held it at 3200 K for 4.5 ps, cooled it to 1400 K in 9 ps and then to 100 K, and relaxed it. r²SCAN at 500 eV (PAW, Γ point, dipole correction) then relaxed it for up to 12 steps, towards 0.12 eV/Å. Atoms tagged 0 stayed where the potentials put them, and those tagged 2 moved as one body. The undoped stacks' and crystalline oxides' values were calculated beforehand in the DFT code, with the same PAW files. A threshold shift is the vacuum step of a blank, which is the same stack with a layer of HfO₂, less this stack's.", "check_against_measurements": "This method missed its check: for six elements, differences between mean shifts were 0.32 V off, where 0.25 was allowed and predicting no change gives 0.44. That supports a large change's direction, and not its size. The other quantities are unchecked. No measured shift was compared for Na. No measured shift was compared for Nb.", "limits": "There is no silicon channel, gate metal or fixed charge, and the layer was put at the interface by hand. The potentials have no explicit long-range electrostatics. PET-MAD's energies favour large dipoles more than r²SCAN's do, so it probably exaggerates differences between layers. The slab's free faces can set its gap. The melt's height is fixed by an assumed volume for each oxide, which the added thickness mostly repeats.", "note": "This is one small glass. Its step scatters from glass to glass by 0.6 to 1.2 V, depending on the layer, so only the mean of many is a prediction. A state's shares are as the DFT code divides it among the atoms, and another division would give other shares.", "zero_of_the_shifts": "The blank only adds HfO₂ to HfO₂, which should shift nothing, yet its vacuum step lies 0.26 ± 0.05 V from that of the stack with no layer, for an unknown cause. So the zero of these shifts is unsure by about that much, and those from the blank were mostly more negative than the measured ones.", "threshold_shift_of_all_cells_V": {"mean": -1.181, "standard_error": 0.086, "cells": 126, "mean_from_the_stack_with_no_layer": -0.92}, "r2SCAN": {"vacuum_step_hafnia_less_silica_eV": -1.128, "slab_gap_eV": 3.719, "highest_filled_state_shares": {"O": 0.95, "Si": 0.0, "Hf": 0.04, "Na": 0.0, "Nb": 0.0}, "lowest_empty_state_shares": {"O": 0.32, "Si": 0.01, "Hf": 0.03, "Na": 0.0, "Nb": 0.63}, "threshold_shift_V": -0.457, "largest_force_left_eV_per_angstrom": 0.089, "dopants": {"Na": {"effective_coordination_number": 4.44, "oxygen_bond_angstrom": 2.406, "share_of_its_oxygens_on_Si": 0.28, "share_of_its_oxygens_on_Hf": 0.5}, "Nb": {"effective_coordination_number": 4.45, "oxygen_bond_angstrom": 1.908, "share_of_its_oxygens_on_Si": 0.19, "share_of_its_oxygens_on_Hf": 0.5}}, "Si_O_Si_bridges": 47, "oxygens_on_one_Si": 3, "O_O_bonds": 0}, "structure_from_the_learned_potentials": {"cell_angstrom": [10.5, 10.5, 29.0], "elements": "O O Si O O O O Si O O O Si O O O Si O Si Si O O O O O O O Si O Si Si O O O Si O O Si O Si O Si O O O O Si O O Si O Si O O O O Si O O Si O O Si Si O O Si Si O Si Si O O O Hf O Hf O Hf Hf Hf Hf Hf O O O O O Hf O O O O O O O Hf O Hf O Hf O Hf O O Hf O Hf O Hf O O O Hf O O O O Hf O O O O O Hf O Hf Hf O O O Hf O Hf O O O O Hf O Hf O O O O O O O O Na O Nb Nb Na O O Na O O O Nb O Nb O Na", "tags": "01110110011110011111010011011001010100000110011000001100011110110000110111122212122222121112121122212221112212111122212212121121121111112222212111111111111111111111", "positions_angstrom": [[8.967, 6.445, 8.235], [10.281, 9.881, 12.491], [1.08, 3.333, 11.955], [5.077, 6.761, 9.794], [9.405, 0.626, 8.121], [8.43, 5.689, 12.514], [9.064, 4.817, 10.24], [9.169, 3.607, 6.366], [5.308, 5.463, 5.408], [5.054, 3.299, 13.536], [8.349, 8.224, 12.926], [7.766, 7.064, 11.976], [3.761, 7.838, 11.778], [7.286, 8.563, 7.999], [1.901, 3.538, 7.648], [0.91, 0.22, 11.721], [8.666, 10.475, 10.49], [2.021, 4.337, 9.057], [9.807, 10.257, 9.395], [2.98, 9.399, 9.763], [4.008, 9.13, 7.488], [3.605, 4.726, 9.192], [6.119, 5.39, 7.84], [0.86, 5.498, 8.908], [4.626, 10.45, 11.488], [7.789, 0.386, 12.798], [3.455, 10.267, 8.483], [8.77, 2.492, 11.466], [3.443, 9.351, 11.307], [6.698, 5.622, 6.288], [3.082, 10.198, 5.326], [0.693, 0.173, 10.116], [2.336, 0.606, 7.66], [8.838, 9.717, 13.213], [7.866, 4.524, 5.941], [0.971, 1.737, 12.175], [9.377, 0.523, 6.494], [7.292, 7.122, 5.932], [1.704, 3.716, 6.046], [3.676, 7.601, 5.192], [1.979, 0.696, 6.065], [2.207, 9.867, 12.213], [6.169, 7.081, 12.244], [3.804, 6.419, 7.372], [4.608, 0.813, 9.006], [5.323, 3.794, 11.966], [6.617, 1.361, 10.532], [8.884, 2.026, 6.042], [8.414, 7.812, 8.91], [9.402, 3.874, 7.951], [4.685, 5.792, 8.563], [0.396, 0.261, 5.917], [4.543, 2.646, 11.083], [6.878, 4.006, 11.68], [2.661, 4.949, 5.483], [9.754, 5.168, 8.856], [0.123, 4.007, 5.684], [1.586, 3.551, 10.414], [7.956, 1.134, 11.347], [4.474, 5.186, 11.827], [7.934, 7.47, 10.415], [7.172, 8.71, 6.365], [8.638, 4.18, 11.66], [2.219, 3.829, 13.017], [8.358, 9.813, 5.996], [4.127, 9.036, 5.871], [3.829, 6.07, 5.789], [2.122, 2.226, 5.489], [4.859, 6.698, 11.402], [5.047, 1.203, 10.522], [5.762, 9.239, 5.699], [9.773, 8.707, 8.988], [0.355, 4.494, 19.99], [7.384, 3.2, 18.509], [1.27, 6.767, 17.952], [3.855, 9.444, 22.273], [0.353, 5.563, 23.753], [2.102, 1.607, 23.376], [3.89, 8.521, 18.029], [7.35, 4.2, 22.283], [5.552, 5.916, 19.609], [2.103, 6.86, 23.381], [9.093, 5.61, 21.801], [7.355, 8.008, 23.808], [9.09, 0.359, 21.79], [0.352, 8.005, 23.804], [5.745, 7.289, 17.973], [0.352, 4.197, 22.278], [7.358, 9.738, 20.063], [0.551, 0.465, 16.16], [7.448, 1.778, 19.931], [5.605, 8.329, 21.992], [3.918, 4.505, 20.13], [2.102, 5.609, 21.798], [0.293, 7.054, 20.163], [0.255, 8.408, 18.683], [7.35, 2.755, 23.805], [7.352, 9.446, 22.273], [9.099, 3.083, 21.989], [9.027, 5.92, 19.688], [9.102, 8.33, 21.989], [0.351, 9.445, 22.274], [7.347, 0.313, 23.747], [0.664, 4.303, 16.363], [7.298, 8.534, 18.404], [0.344, 9.785, 20.22], [9.098, 1.609, 23.375], [5.601, 3.083, 21.992], [2.129, 0.53, 19.703], [5.604, 5.612, 21.799], [3.848, 9.761, 20.125], [3.804, 2.59, 16.268], [0.308, 3.399, 18.214], [5.728, 1.995, 18.123], [3.854, 0.31, 23.746], [2.104, 3.08, 21.986], [0.353, 2.753, 23.798], [9.24, 0.76, 19.737], [5.6, 0.36, 21.788], [3.853, 8.004, 23.803], [7.303, 4.453, 20.116], [2.103, 8.33, 21.989], [7.283, 6.979, 19.944], [5.604, 6.859, 23.386], [5.501, 9.784, 18.189], [3.967, 3.178, 18.362], [5.6, 1.606, 23.376], [9.035, 7.39, 18.185], [2.001, 9.482, 18.297], [0.344, 0.312, 23.746], [5.594, 0.599, 19.692], [9.166, 2.023, 17.979], [2.073, 5.814, 19.701], [9.379, 9.945, 18.198], [2.337, 4.464, 18.181], [0.449, 1.825, 19.809], [7.349, 5.563, 23.763], [9.101, 6.86, 23.385], [3.849, 2.752, 23.805], [3.853, 4.196, 22.28], [2.1, 0.357, 21.793], [9.004, 4.528, 18.178], [3.852, 5.562, 23.755], [3.709, 7.033, 19.503], [7.852, 1.64, 15.807], [2.099, 1.864, 17.957], [7.508, 9.564, 16.624], [0.911, 6.798, 15.052], [9.914, 5.208, 14.374], [5.635, 4.519, 18.075], [1.85, 5.918, 16.276], [8.895, 0.313, 16.334], [5.74, 0.632, 16.197], [9.277, 9.796, 14.742], [3.833, 1.77, 19.812], [5.215, 5.998, 16.179], [3.359, 7.223, 16.595], [2.489, 1.592, 14.433], [3.32, 4.979, 15.28], [3.396, 3.315, 14.432], [3.542, 10.085, 16.305], [2.35, 0.956, 16.22], [10.23, 4.102, 12.407], [1.059, 8.926, 14.351]]}, "structure_after_r2SCAN": {"cell_angstrom": [10.5, 10.5, 29.0], "elements": "O O Si O O O O Si O O O Si O O O Si O Si Si O O O O O O O Si O Si Si O O O Si O O Si O Si O Si O O O O Si O O Si O Si O O O O Si O O Si O O Si Si O O Si Si O Si Si O O O Hf O Hf O Hf Hf Hf Hf Hf O O O O O Hf O O O O O O O Hf O Hf O Hf O Hf O O Hf O Hf O Hf O O O Hf O O O O Hf O O O O O Hf O Hf Hf O O O Hf O Hf O O O O Hf O Hf O O O O O O O O Na O Nb Nb Na O O Na O O O Nb O Nb O Na", "tags": "01110110011110011111010011011001010100000110011000001100011110110000110111122212122222121112121122212221112212111122212212121121121111112222212111111111111111111111", "positions_angstrom": [[8.967, 6.445, 8.235], [10.284, 10.156, 12.638], [1.138, 3.445, 12.012], [5.07, 6.778, 9.786], [9.405, 0.626, 8.121], [8.456, 5.757, 12.483], [9.047, 4.819, 10.241], [9.169, 3.607, 6.366], [5.308, 5.463, 5.408], [4.91, 3.49, 13.707], [8.428, 8.318, 12.824], [7.783, 7.126, 11.957], [3.769, 7.869, 11.778], [7.286, 8.563, 7.999], [1.901, 3.538, 7.648], [0.934, 0.343, 11.756], [8.65, 10.467, 10.516], [2.026, 4.347, 9.06], [9.795, 10.277, 9.419], [2.954, 9.422, 9.767], [4.008, 9.13, 7.488], [3.615, 4.718, 9.184], [6.119, 5.39, 7.84], [0.86, 5.498, 8.908], [4.628, 10.463, 11.48], [7.746, 0.463, 12.796], [3.455, 10.267, 8.483], [8.813, 2.509, 11.406], [3.431, 9.378, 11.309], [6.698, 5.622, 6.288], [3.082, 10.198, 5.326], [0.656, 0.252, 10.164], [2.336, 0.606, 7.66], [8.814, 9.816, 13.229], [7.866, 4.524, 5.941], [1.176, 1.841, 12.225], [9.377, 0.523, 6.494], [7.292, 7.122, 5.932], [1.704, 3.716, 6.046], [3.676, 7.601, 5.192], [1.979, 0.696, 6.065], [2.195, 9.907, 12.214], [6.189, 7.159, 12.242], [3.804, 6.419, 7.372], [4.608, 0.813, 9.006], [5.32, 3.816, 12.122], [6.629, 1.389, 10.478], [8.884, 2.026, 6.042], [8.414, 7.812, 8.91], [9.402, 3.874, 7.951], [4.685, 5.792, 8.563], [0.396, 0.261, 5.917], [4.591, 2.642, 11.212], [6.908, 3.946, 11.918], [2.661, 4.949, 5.483], [9.754, 5.168, 8.856], [0.123, 4.007, 5.684], [1.613, 3.623, 10.456], [7.954, 1.175, 11.328], [4.537, 5.225, 11.833], [7.899, 7.476, 10.387], [7.172, 8.71, 6.365], [8.655, 4.194, 11.69], [2.204, 4.094, 13.074], [8.358, 9.813, 5.996], [4.127, 9.036, 5.871], [3.829, 6.07, 5.789], [2.122, 2.226, 5.489], [4.883, 6.739, 11.4], [5.058, 1.228, 10.531], [5.762, 9.239, 5.699], [9.771, 8.719, 9.02], [0.241, 5.275, 20.237], [7.265, 3.968, 18.847], [1.142, 7.477, 18.13], [3.732, 10.264, 22.52], [0.23, 6.383, 24.0], [1.979, 2.428, 23.623], [3.803, 9.186, 18.154], [7.228, 5.02, 22.53], [5.393, 6.656, 19.859], [1.98, 7.68, 23.628], [8.97, 6.431, 22.048], [7.232, 8.828, 24.055], [8.968, 1.18, 22.037], [0.23, 8.826, 24.051], [5.598, 7.982, 18.209], [0.23, 5.017, 22.525], [7.262, 10.532, 20.297], [0.481, 0.507, 16.274], [7.292, 2.56, 20.266], [5.483, 9.15, 22.239], [3.782, 5.3, 20.379], [1.979, 6.43, 22.045], [0.226, 7.837, 20.385], [0.172, 9.156, 18.897], [7.227, 3.575, 24.053], [7.229, 10.266, 22.52], [8.976, 3.904, 22.236], [8.926, 6.712, 19.945], [8.979, 9.15, 22.236], [0.229, 10.265, 22.522], [7.224, 1.133, 23.994], [0.512, 4.951, 16.612], [7.146, 9.232, 18.691], [0.208, 10.553, 20.424], [8.976, 2.43, 23.622], [5.478, 3.904, 22.239], [1.999, 1.289, 19.939], [5.481, 6.432, 22.046], [3.736, 10.589, 20.408], [3.74, 3.09, 16.481], [0.122, 4.127, 18.49], [5.691, 2.717, 18.334], [3.731, 1.13, 23.993], [1.981, 3.901, 22.234], [0.23, 3.574, 24.046], [9.08, 1.52, 19.945], [5.477, 1.181, 22.035], [3.73, 8.825, 24.05], [7.157, 5.268, 20.391], [1.98, 9.151, 22.236], [7.14, 7.753, 20.186], [5.481, 7.679, 23.633], [5.404, 10.497, 18.441], [3.886, 3.894, 18.447], [5.478, 2.426, 23.623], [8.939, 8.169, 18.476], [1.947, 10.241, 18.517], [0.222, 1.133, 23.993], [5.467, 1.351, 19.926], [8.972, 2.876, 18.342], [1.972, 6.542, 19.923], [9.232, 10.7, 18.351], [2.249, 5.161, 18.388], [0.321, 2.585, 20.063], [7.227, 6.384, 24.01], [8.979, 7.681, 23.632], [3.727, 3.573, 24.052], [3.73, 5.017, 22.527], [1.977, 1.178, 22.04], [8.869, 5.344, 18.453], [3.73, 6.383, 24.002], [3.557, 7.813, 19.722], [8.073, 1.893, 15.823], [1.797, 2.47, 18.074], [7.338, 9.896, 16.757], [0.863, 7.288, 15.173], [10.083, 5.555, 14.276], [5.486, 5.25, 18.312], [1.733, 6.505, 16.499], [8.846, 0.421, 16.331], [5.71, 1.281, 16.408], [9.121, 9.786, 14.798], [3.677, 2.55, 19.903], [5.144, 6.666, 16.346], [3.272, 7.807, 16.785], [2.104, 2.201, 14.828], [3.16, 5.458, 15.411], [3.272, 3.762, 14.649], [3.509, 10.655, 16.489], [2.134, 1.368, 16.516], [10.227, 4.123, 12.448], [1.111, 9.378, 14.492]]}, "run_times": ["melt and quench of 2 cells with the learned potential PET-MAD, 64 runs (164 atoms): 2,143 to 8,063 s each on 4 vCPUs (AMD EPYC, Intel Xeon).", "r²SCAN relaxation, 127 runs (164 atoms): 98 to 1,112 s each on 16 vCPUs (AMD EPYC, Intel Xeon).", "HSE06 single point, 3 runs (164 atoms): 463 to 929 s each on 16 vCPUs (AMD EPYC, Intel Xeon)."]}